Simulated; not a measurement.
{"formula": "TlF", "space_group": "P4/nmm", "property": "one free layer's structure and bands, and the energy to peel it off the crystal", "method": {"name": "r²SCAN+rVV10, with HSE06 for the gap that is marked so", "program": "dft", "known_error": "In our tests its exfoliation energies lay within the wide scatter of measurements for three crystals and 35% under the one measurement for a fourth, the gaps of 11 monolayers were on average a fifth narrower than tunnelling spectra give on a substrate (which itself narrows them), and the ionisation energies of three dichalcogenides were within 0.15 eV of the usual values on a substrate, so that with the narrow gaps their affinities came out 0.4 to 0.6 eV too large, while wide-gap BN's ionisation energy was 1.5 eV too small. Those tests were all without HSE06."}, "notes": ["The layer's other figures leave out spin–orbit coupling.", "The layer was relaxed with about 14 Å of vacuum between its images, keeping its symmetry, and wasn't tested for distortions or unstable vibrations. Its cell is converged to about 0.3% by its stress, with any steps made between relaxations in fixed cells.", "The space group and the ground state are the bulk crystal's, as are the sizes of the errors in the later notes, though their warnings about the method hold for the layer too.", "The remaining notes are on the crystal's structure and ground state.", "Without spin–orbit coupling, the gap in r²SCAN+rVV10 of a halide of Tl or Pb is typically about 10% too narrow.", "With spin–orbit coupling a gap in r²SCAN+rVV10 is usually too narrow, so it needn't be nearer the real one than the gap without."], "caution": "Some of these results are doubtful; see the notes after them.", "values": {"exfoliation_energy_meV_per_Å2": 20.6, "exfoliation_energy_meV_per_atom": 68, "layer_band_gap_eV": 3.99, "layer_gap_is_direct": null, "layer_least_direct_gap_eV": 4.04, "layer_least_direct_gap_at": "X", "layer_band_gap_hse06_eV": 4.49, "layer_band_gap_with_spin_orbit_eV": 3.81, "layer_ionisation_energy_eV": 6.11, "layer_electron_affinity_eV": 2.13, "layer_magnetic_order": "none", "layer_thickness_between_outermost_nuclei_Å": 3.19, "layer_strain_when_freed_percent": 0.0, "layer_spacing_in_the_crystal_Å": 6.13, "shortest_contact_between_layers_Å": 3.71}, "structure": {"free_layer": {"layer_group_in_its_standard_setting": "p4/nmm", "cell": {"a": 3.643, "b": 3.643, "gamma": 90.0}, "columns": ["element", "x", "y", "height_Å"], "atoms": [["Tl", 0.0, 0.0, -1.597], ["Tl", 0.5, 0.5, 1.597], ["F", 0.5, 0.5, -0.814], ["F", 0.0, 0.0, 0.814]], "relaxed_in": "r²SCAN+rVV10"}, "bulk_crystal": {"origin_choice": 2, "cell": {"a": 3.643, "c": 6.131}, "sites": [["Tl", "2c", 0.25, 0.25, 0.2395], ["F", "2c", 0.25, 0.25, 0.6343]], "relaxed_in": "r²SCAN+rVV10", "starting_structure": "a calculated one from the Materials Project"}}, "ground_state": {"method": "r²SCAN+rVV10", "program": "dft", "energy_above_hull_meV_per_atom": 0, "magnetic_order": "none"}, "notes_on_the_results": {"notes": ["The layer's gap comes out indirect, with its valence top at a point 0.7 of the way from Γ to M and its conduction bottom at X, but by under 0.1 eV, too little for the method to settle.", "In HSE06, by the DFT code, at the same positions and without spin–orbit coupling, the layer's gap is 4.49 eV, indirect by 0.10 eV. The crystal's gap in HSE06 is 3.61 eV.", "In the DFT code's r²SCAN+rVV10, the layer's gap is 3.81 eV with spin–orbit coupling and 3.99 eV without.", "The shortest contact between the crystal's layers is Tl–F, which may be partly a chemical bond, unlike those in the van der Waals crystals of our tests."]}, "run_times": {"this_property": ["r²SCAN+rVV10 single point, 5 runs (4 atoms): from 5 s (245 k-points) to 7 s (32 k-points, cell with vacuum) on 4 vCPUs (AMD EPYC), summing to 32 s.", "r²SCAN+rVV10 relaxation in a fixed cell, 2 runs (4 atoms, 49 k-points, cell with vacuum): 6 s (4 steps) and 11 s (5 steps) on 4 vCPUs (AMD EPYC).", "r²SCAN+rVV10 single point with band energies, 12 runs (4 atoms, 49 k-points, cell with vacuum): from 6 s (bands at 7 k-points) to 9 s (bands at 16 k-points) on 4 vCPUs (AMD EPYC), summing to 89 s.", "HSE06 single point with band energies, 2 runs (4 atoms, bands at 2 k-points): 7 s (75 k-points) and 9 s (36 k-points) on 16 vCPUs (AMD EPYC).", "r²SCAN+rVV10+SOC single point with band energies (4 atoms, 32 k-points, bands at 12 k-points, cell with vacuum): 13 s on 4 vCPUs (AMD EPYC).", "r²SCAN+rVV10+SOC single point with band energies (4 atoms, 32 k-points, with a search for the band edges over many further k-points, cell with vacuum): 6 s on 16 vCPUs (AMD EPYC).", "Together these used 16 vCPU-minutes."]}}